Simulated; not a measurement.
{"formula": "Nb4W5Mo", "space_group": "P4/mmm", "property": "relaxed structure and formation energy", "method": {"name": "r²SCAN", "program": "our DFT code", "known_error": "On alloys and other crystals with few anions or none in our tests, it missed measured formation enthalpies by 0.05 eV per atom and volumes by 1.5% on average. Its competing phases and elements may have used any of our builds. Put on one zero, their energies agreed within 0.13 meV per atom in nine of ten, but about one magnetic run in fifty ended in another state."}, "notes": ["A learned potential took the relaxation's first steps, and DFT finished it. No distortion of lower symmetry was looked for, except any that an order of spins or orbitals brings, so the crystal may be unstable against one.", "The values with spin–orbit coupling rest on a further run, with no atom moved. All the others leave it out. In our tests on six compounds, our DFT code and VASP differed by 0.01 eV per atom on average in the coupling's effect on the formation energy.", "The hull is built from a list of measured and predicted phases of these elements, in the same method. Most of those were relaxed by a learned potential and then loosely by DFT, which in a few left the potential's cell as it was.", "In our tests the cohesive energies of 22 transition metals missed by 0.4 eV per atom on average, and a compound carries its elements' errors in proportion.", "The states at the Fermi level are averaged over about 0.1 eV.", "A label such as Nb1 counts that element's sites, in the structure's order.", "The formation energy is relative to bcc Nb, bcc W and bcc Mo.", "Our list of phases has no other structure of this formula, so none was compared."], "values": {"formation_energy_eV_per_atom": -0.044, "energy_above_hull_meV_per_atom": 31, "cohesive_energy_eV_per_atom": 7.16, "band_gap_eV": 0.0, "states_at_fermi_level_per_eV_per_atom": 0.44, "unenhanced_sommerfeld_coefficient_mJ_per_K2_per_mol_of_atoms": 1.04, "density_g_per_cm3": 13.87, "volume_Å3_per_atom": 16.6, "magnetic_order": "none", "formation_energy_with_spin_orbit_eV_per_atom": -0.033, "band_gap_with_spin_orbit_eV": 0.0, "states_at_fermi_level_with_spin_orbit_per_eV_per_atom": 0.43, "dimensions_of_bonding": 3, "is_polar": false, "nearest_neighbours_Å": {"W–Mo": 2.75, "Nb–W": 2.78}, "neighbours": {"Nb1": "8 W at 2.79 Å and 6 Nb (4 at 3.21 and 2 at 3.24 Å)", "Nb2": "8 W (4 at 2.78 and 4 at 2.80 Å), 1 Mo at 3.19 Å and 5 Nb (4 at 3.21 and 1 at 3.24 Å)", "W1": "8 Nb at 2.79 Å and 6 W (4 at 3.21 and 2 at 3.25 Å)", "W2": "8 Nb (4 at 2.78 and 4 at 2.79 Å) and 6 W (4 at 3.21 and 2 at 3.25 Å)", "W3": "4 Mo at 2.75 Å, 4 Nb at 2.80 Å and 6 W (1 at 3.10, 4 at 3.21 and 1 at 3.25 Å)", "Mo": "8 W at 2.75 Å, 2 Nb at 3.19 Å and 4 Mo at 3.21 Å"}, "lowest_mixture_of_other_formulas": [{"formula": "NbW", "space_group": "Fd-3m", "share_of_atoms": 0.467, "formation_energy_eV_per_atom": -0.058, "structure_is_from": "OQMD"}, {"formula": "NbW3", "space_group": "Fm-3m", "share_of_atoms": 0.267, "formation_energy_eV_per_atom": -0.062, "structure_is_by_analogy": true}, {"formula": "Nb3W2Mo3", "space_group": "Immm", "share_of_atoms": 0.267, "formation_energy_eV_per_atom": -0.117, "structure_is_by_analogy": true}], "energy_above_that_mixture_meV_per_atom": 31}, "structure": {"cell": {"a": 3.211, "c": 16.1}, "sites": [["Nb", "2g", 0, 0, 0.1008], ["Nb", "2g", 0, 0, 0.3017], ["W", "1c", 0.5, 0.5, 0], ["W", "2h", 0.5, 0.5, 0.202], ["W", "2h", 0.5, 0.5, 0.4037], ["Mo", "1b", 0, 0, 0.5]], "relaxed_in": "r²SCAN", "before_relaxation": {"source": "a calculated one from the Alexandria database", "space_group": "P4/mmm", "cell": {"a": 3.227, "c": 16.152}, "sites": [["Nb", "2g", 0, 0, 0.1007], ["Nb", "2g", 0, 0, 0.3017], ["W", "1c", 0.5, 0.5, 0], ["W", "2h", 0.5, 0.5, 0.2019], ["W", "2h", 0.5, 0.5, 0.4035], ["Mo", "1b", 0, 0, 0.5]]}}, "notes_on_the_results": {"notes": ["No lower state came from starting with parallel spins."]}, "run_times": {"relaxation_and_ground_state": ["The learned potential PET-MAD, first guess at the structure, which DFT may not use (10 atoms): 8 s on 4 vCPUs (AMD EPYC).", "Our DFT code, r²SCAN single point, 5 runs (10 atoms): from 11 s (50 k-points, spin-polarised) to 18 s (512 k-points) on 4 vCPUs (AMD EPYC), summing to 70 s.", "Our DFT code, r²SCAN relaxation, 2 runs (10 atoms): 11 s (256 k-points, 5 steps) and 16 s (512 k-points, 4 steps) on 16 vCPUs (AMD EPYC).", "Our DFT code, r²SCAN single point with band energies (10 atoms, 288 k-points, bands at 145 k-points): 14 s on 16 vCPUs (AMD EPYC).", "Our DFT code, r²SCAN single point with density of states (10 atoms, 162 k-points, 1,296-point k-mesh for the density of states): 19 s on 4 vCPUs (AMD EPYC).", "Our DFT code, r²SCAN+SOC single point with density of states (10 atoms, 162 k-points, 1,296-point k-mesh for the density of states): 28 s on 16 vCPUs (AMD EPYC).", "Together these used 25 vCPU-minutes."]}}